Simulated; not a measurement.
{"formula": "Sr9Cu2Zn4O14", "space_group": "C2/m", "property": "surface energy and band edges", "of": {"face": "(2 0 -1)", "termination": "O, with O at 0.43 Å and Sr at 1.07 Å beneath it as cut"}, "method": {"name": "r²SCAN on a slab, with HSE06 for the band edges that are marked so", "program": "dft", "known_error": "In our tests on ten faces, ionisation energies were on average 0.4 eV off in HSE06 and 0.8 in r²SCAN, and up to 1.1 and 1.7 too low (MgO), and seven faces' affinities 0.3 and 0.4 eV off on average, and up to 0.9 and 1.2; the surface energy is untested."}, "notes": ["The band edges are the crystal's own, and leave out the face's states in the gap.", "The cut breaks 15.2 Sr–O (2.45 to 2.68 Å) bonds per nm², for the two new faces together.", "The slab is bare and stoichiometric. A learned potential (PET-OMat) chose its cut and starting positions, from which r²SCAN relaxed it, with its middle held. A reconstruction may have been missed.", "The remaining notes are on the crystal's structure and ground state.", "r²SCAN binds monovalent Cu in oxides too weakly against divalent Cu and the metal, by about 0.1 eV for each Cu atom in our test against measurement. So it makes Cu₂O unstable against CuO and Cu, though the real one is stable.", "r²SCAN puts Cu's and Ag's filled d levels too high, so such a compound's gap is typically 0.8 to 1.5 eV too narrow, and can close."], "values": {"surface_energy_J_per_m2": 1.12, "ionisation_energy_eV": 4.65, "electron_affinity_eV": 2.31, "ionisation_energy_hse06_eV": 5.6, "electron_affinity_hse06_eV": 1.97, "gap_at_face_eV": 0.71, "filled_surface_states_above_valence_top_eV": 1.09, "empty_surface_states_below_conduction_bottom_eV": 0.54, "tensile_surface_stress_averaged_over_directions_N_per_m": -1.2, "outer_atoms_move_out_from_slab_middle_A": {"O": -0.41}}, "structure": {"cell": {"a": 22.109, "b": 3.614, "c": 11.298, "beta": 98.62}, "sites": [["Sr", "2a", 0, 0, 0], ["Sr", "4i", 0.0096, 0, 0.3087], ["Sr", "4i", 0.1866, 0, 0.3977], ["Sr", "4i", 0.1862, 0, 0.7251], ["Sr", "4i", 0.1934, 0, 0.0703], ["Cu", "4i", 0.3933, 0, 0.1238], ["Zn", "4i", 0.3899, 0, 0.7972], ["Zn", "4i", 0.3975, 0, 0.4616], ["O", "4i", 0.0811, 0, 0.5906], ["O", "4i", 0.0936, 0, 0.1437], ["O", "4i", 0.2974, 0, 0.7689], ["O", "4i", 0.3033, 0, 0.4297], ["O", "4i", 0.3095, 0, 0.0986], ["O", "4i", 0.4114, 0, 0.6355], ["O", "4i", 0.4748, 0, 0.1497]], "relaxed_in": "r²SCAN", "starting_structure": "a measured one from the Crystallography Open Database", "slab": {"atoms": 87, "thickness_A": 25.4, "surface_cell": {"a": 3.61, "b": 14.69, "gamma": 82.9}}}, "ground_state": {"method": "r²SCAN", "program": "dft", "energy_above_hull_meV_per_atom": 2, "magnetic_order": "none"}, "notes_on_the_results": {"notes": ["Another cut of this face gives 1.21 J/m²."]}, "run_times": {"this_property": ["The learned potential PET-OMat, first guess at the structure, which DFT may not use (29 atoms): 8 s on 4 vCPUs (Intel Xeon).", "The learned potential PET-OMat, screening and relaxations of candidate slabs, 4 runs: from 96 s (at most 128 atoms, 1 face) to 7.0 min (at most 128 atoms, 14 faces) on 16 vCPUs, summing to 13 min.", "r²SCAN relaxation in a fixed cell (29 atoms, 10 k-points, cell with vacuum, 5 steps): 71 s on 4 vCPUs (Intel Xeon Platinum 8259CL).", "r²SCAN single point, 3 runs (29 atoms): from 33 s (36 k-points) to 34 s (12 k-points, cell with vacuum) on 4 vCPUs (AMD EPYC), summing to 1.7 min.", "r²SCAN relaxation in a fixed cell, 7 runs (cell with vacuum): from 17 s (29 atoms, 10 k-points, 5 steps) to 4.0 min (174 atoms, 6 k-points, 7 steps) on 16 vCPUs (AMD EPYC), summing to 9.6 min.", "r²SCAN single point, 10 runs: from 17 s (29 atoms, 64 k-points) to 94 s (174 atoms, 6 k-points, cell with vacuum) on 16 vCPUs, summing to 7.4 min.", "r²SCAN single point, 3 runs (29 atoms, cell with vacuum): from 23 s (8 k-points) to 41 s (12 k-points) on 4 vCPUs (AMD EPYC), summing to 94 s.", "r²SCAN single point with band energies, 5 runs: from 12 s (29 atoms, 40 k-points, bands at 1 k-point) to 6.4 min (174 atoms, 6 k-points, bands at 17 k-points, cell with vacuum) on 16 vCPUs (AMD EPYC), summing to 12 min.", "r²SCAN single point with band energies (29 atoms, 20 k-points, bands at 1 k-point): 18 s on 4 vCPUs (AMD EPYC).", "HSE06 single point with band energies (29 atoms, 40 k-points, bands at 2 k-points): 33 s on 32 vCPUs (AMD EPYC).", "HSE06 single point, 4 runs (cell with vacuum): from 48 s (29 atoms, 8 k-points) to 3.4 min (58 atoms, 10 k-points) on 16 vCPUs (AMD EPYC), summing to 7.6 min.", "Together these used 14 vCPU-hours.", "These runs were for 4 cuts of its faces together."]}}